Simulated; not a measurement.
{"formula": "C14H8Ag2N8", "space_group": "P-1", "property": "electronic permittivity and Born charges", "method": {"name": "HSE06 perturbation theory, with the ions held, on the structure from r²SCAN+rVV10", "program": "dft", "known_error": "In our tests of HSE06 on 19 crystals without moments, the electronic permittivity was typically 2% from the measured one, and at worst 35% too low, but no tested crystal was molecular or hydrogen-bonded."}, "notes": ["The indices and the reflectance, at normal incidence, hold well below the gap and above the vibrations, and the polarisability is by Clausius and Mossotti's relation. A single permittivity is a mean over directions, and the single index and the reflectance follow from the mean electronic permittivity. The principal indices are listed lowest first, and the birefringence is their spread.", "Tensors have x along a and y in the plane of a and b, and a Born tensor is that of the atom at its site's listed position, with a row for each direction of the field. An element's sites are numbered in the structure's order.", "The structure's stability wasn't tested in HSE06.", "The remaining notes are on the crystal's structure and ground state.", "The gap in r²SCAN+rVV10 is typically 20 to 30% too narrow, by our tests."], "structure": {"cell": {"a": 5.914, "b": 7.44, "c": 8.014, "alpha": 87.75, "beta": 84.53, "gamma": 80.66}, "sites": [["Ag", "2i", 0.1743, 0.1005, 0.3969], ["C", "2i", 0.0232, 0.4583, 0.9171], ["C", "2i", 0.0976, 0.6197, 0.3455], ["C", "2i", 0.1453, 0.5285, 0.1959], ["C", "2i", 0.2389, 0.3605, 0.8654], ["C", "2i", 0.2744, 0.2762, 0.7126], ["C", "2i", 0.2606, 0.9132, 0.0288], ["C", "2i", 0.3188, 0.8368, 0.7489], ["N", "2i", 0.108, 0.282, 0.609], ["N", "2i", 0.222, 0.9946, 0.153], ["N", "2i", 0.3358, 0.849, 0.6017], ["N", "2i", 0.3098, 0.8015, 0.9075], ["H", "2i", 0.2281, 0.6172, 0.4321], ["H", "2i", 0.3161, 0.4525, 0.1681], ["H", "2i", 0.3797, 0.3458, 0.944], ["H", "2i", 0.4401, 0.199, 0.6706]], "relaxed_in": "r²SCAN+rVV10", "starting_structure": "a measured one from the Crystallography Open Database"}, "values": {"electronic_permittivity": 3.29, "refractive_index": 1.81, "principal_refractive_indices": [1.564, 1.71, 2.121], "birefringence": 0.557, "reflectance_below_the_gap": 0.084, "electronic_polarisability_Å3_per_formula_unit": 35.8, "electronic_permittivity_tensor": [[2.8, -0.18, 0.12], [-0.18, 2.8, 0.62], [0.12, 0.62, 4.27]], "born_charges_e": [{"site": "Ag", "mean": 1.15, "tensor": [[1.11, -0.05, 0.08], [-0.01, 1.0, 0.15], [0.15, 0.02, 1.34]]}, {"site": "C1", "mean": 0.37, "tensor": [[0.32, -0.07, 0.04], [-0.1, 0.2, 0.23], [0.02, 0.18, 0.58]]}, {"site": "C2", "mean": 0.25, "tensor": [[0.08, 0.15, 0.33], [-0.12, 0.12, 0.01], [-0.14, 0.25, 0.54]]}, {"site": "C3", "mean": -0.32, "tensor": [[-0.16, -0.19, -0.36], [-0.03, -0.12, -0.1], [-0.14, -0.19, -0.68]]}, {"site": "C4", "mean": -0.32, "tensor": [[-0.22, 0.2, 0.32], [0.12, -0.32, -0.39], [0.09, -0.19, -0.43]]}, {"site": "C5", "mean": 0.22, "tensor": [[0.21, -0.25, -0.25], [0.08, 0.14, 0.4], [0.21, 0.08, 0.32]]}, {"site": "C6", "mean": 1.37, "tensor": [[0.45, -0.1, -0.11], [-0.06, 1.11, 1.03], [-0.12, 1.71, 2.56]]}, {"site": "C7", "mean": 1.46, "tensor": [[0.18, -0.02, 0.13], [0.03, 0.27, -0.17], [-0.01, -0.26, 3.92]]}, {"site": "N1", "mean": -0.62, "tensor": [[-0.43, -0.01, -0.04], [-0.08, -0.54, -0.23], [0, -0.17, -0.89]]}, {"site": "N2", "mean": -1.06, "tensor": [[-0.65, 0.03, 0.04], [0.01, -0.85, -0.4], [0.02, -0.67, -1.67]]}, {"site": "N3", "mean": -1.35, "tensor": [[-0.96, 0.07, -0.05], [0.06, -0.76, -0.02], [-0.06, 0.08, -2.33]]}, {"site": "N4", "mean": -1.77, "tensor": [[-0.45, 0.12, -0.04], [0.07, -0.95, -0.49], [0.03, -0.84, -3.92]]}, {"site": "H1", "mean": 0.15, "tensor": [[0.1, 0.08, -0.04], [0.06, 0.17, 0.06], [-0.02, 0.05, 0.18]]}, {"site": "H2", "mean": 0.13, "tensor": [[0.1, 0.06, 0.01], [0.05, 0.17, -0.04], [0.02, -0.02, 0.12]]}, {"site": "H3", "mean": 0.16, "tensor": [[0.18, -0.04, -0.02], [-0.06, 0.21, -0.08], [0.01, -0.03, 0.1]]}, {"site": "H4", "mean": 0.18, "tensor": [[0.15, 0.01, -0.03], [-0.01, 0.14, 0.03], [-0.06, -0.01, 0.26]]}]}, "ground_state": {"method": "r²SCAN+rVV10", "program": "dft", "energy_above_hull_meV_per_atom": 308, "magnetic_order": "none"}, "notes_on_the_results": {"notes": ["Light that passes straight through the layers has indices of 1.585 and 2.114, which differ by 0.528.", "The remaining notes are on the crystal's structure and ground state.", "Its volume ends 8% smaller than in the measured structure from which it began. The calculation leaves out thermal and zero-point expansion."]}, "run_times": {"this_property": ["HSE06 single point (32 atoms, 12 k-points): 11 s on 16 vCPUs (Intel Xeon).", "HSE06 DFPT permittivity and Born charges with their ground state (32 atoms, 12 k-points, further k-points of its own for the field's response): 1.8 min on 16 vCPUs (Intel Xeon).", "Together these used 31 vCPU-minutes."]}}